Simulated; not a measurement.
{"formula": "Ni3Sn4", "space_group": "C2/m", "property": "phonon-limited electrical resistivity", "method": {"name": "Harmonic phonons and their coupling to the electrons by linear response in PBEsol, with spin–orbit coupling, and then the Boltzmann equation, whose result our own script scales to the converged plasma energy", "program": "dft", "known_error": "In our tests on 16 heavy metals it gave 0.6 to 1.3 times the measured resistivities, and typically 0.85 times."}, "notes": ["The mesh of phonons stands for a supercell 12 Å wide. The electrons' smearing of 0.4 eV, with which the phonons were calculated, can hide a weak charge-density wave.", "The resistivity that is given without an axis is the inverse of the conductivity's mean over directions, the mean free path is a mean too, and the plasma energy a root mean square.", "In our tests on 19 superconductors, which were without spin–orbit coupling, λ in PBEsol missed the value inferred from experiment by a factor of 1.4 on average.", "It's in PBEsol since the DFT code's linear response in r²SCAN doesn't take spin–orbit coupling.", "The remaining notes are on the crystal's structure and ground state.", "r²SCAN puts grey tin, the reference for Sn, about 0.1 eV per atom too far below white tin, the metal (against the real difference in Mehl et al., arXiv:2010.07168). So a metal's formation energy can be about 0.1 eV too high for each Sn atom, as our fit to measured intermetallics also finds, with a wide scatter. That changes its energy above the hull only where elemental Sn is a competing phase."], "caution": "Some of these results are doubtful; see the notes after them.", "values": {"resistivity_300K_microohm_cm": 13, "principal_resistivity_300K_microohm_cm": [9.1, 12, 24], "directions_of_principal_resistivity": ["along b", "at 25° to c", "at 40° to a"], "resistivity_rise_300K_percent_per_K": 0.36, "resistivity_77K_microohm_cm": 2.2, "resistivity_of_8nm_wire_along_best_of_three_axes_300K_microohm_cm": 20, "current_weighted_mean_free_path_300K_nm": 12, "drude_lifetime_300K_fs": 16, "electronic_thermal_conductivity_by_wiedemann_franz_300K_W_per_m_K": 58, "plasma_energy_eV": 4.9, "principal_plasma_energy_eV": [3.5, 5.1, 5.7], "directions_of_principal_plasma_energy": ["at 40° to a", "at 25° to c", "along b"], "root_mean_square_fermi_speed_1e6_m_per_s": 0.64, "states_of_both_spins_at_fermi_level_per_eV_per_atom": 0.38, "electron_phonon_coupling_lambda": 0.25, "transport_electron_phonon_coupling": 0.26, "phonon_energy_below_which_half_of_the_transport_coupling_lies_meV": 15, "phonon_energy_below_which_half_of_the_resistivity_at_77K_lies_meV": 14}, "measured": ["The measured resistivity is 28.5 μΩ cm, at room temperature (quoted by Siewert et al., NIST's database for solder properties, 2002).", "A measured resistivity includes scattering by defects, and in a magnet by spins.", "Measured: resistivity 28.5 μΩ cm (monoclinic).", "Measured: resistivity 28.5 μΩ cm (293 K).", "Measured: resistivity 30 μΩ cm."], "structure": {"cell": {"a": 12.181, "b": 4.06, "c": 5.2, "beta": 105.09}, "sites": [["Ni", "2a", 0, 0, 0], ["Ni", "4i", 0.2154, 0, 0.3362], ["Sn", "4i", 0.1722, 0, 0.8126], ["Sn", "4i", 0.4274, 0, 0.6864]], "relaxed_in": "r²SCAN", "starting_structure": "a measured one from the Crystallography Open Database"}, "ground_state": {"method": "r²SCAN", "program": "dft", "energy_above_hull_meV_per_atom": 7, "magnetic_order": "none"}, "notes_on_the_results": {"notes": ["The values aren't for the structure given, but for the one to which it relaxes again in PBEsol without spin–orbit coupling, where its volume is 1.5% smaller.", "In μΩ cm, the resistivity is 1207 times the transport coupling, λ_tr, over the square of the plasma energy in eV, times 0.97 for how fully 300 K excites the phonons, and times 1.00 for the rest: the current favours the states that scatter least, and the bands change within kT of the Fermi level. The rise with temperature and the value at 77 K are by Ziman's formula, which at 77 K lay 10 to 80% above the full Boltzmann equation in our tests.", "The wire is a square one along b, the best of three directions at right angles, whose walls scatter every electron diffusely. Wires in other directions may differ: in our two tests on cubic metals, they gave up to 7% more in NiAl, and about twice as much in ReO₃.", "The mean free path isn't scaled to the converged plasma energy, and its convergence with the mesh for the Fermi surface wasn't checked. With an eighth of the points on the mesh for the Fermi surface, the resistivity comes out 3% higher, and changes by up to 5% along single directions, and the wire's differs by 1%. The full mesh's density of states is within 3% of the converged one. The phonons' own mesh wasn't refined. The phonons were calculated directly at none of the wavevectors that would double the primitive cell, so an instability there could be missed."]}, "run_times": {"this_property": ["PBEsol single point, 2 runs (7 atoms): 6 s (80 k-points) and 17 s (768 k-points) on 4 vCPUs (AMD EPYC).", "PBEsol relaxation (7 atoms, 315 k-points, 5 steps): 9 s on 16 vCPUs (AMD EPYC).", "PBEsol+SOC DFPT electron–phonon coupling with its ground state, Boltzmann resistivity and Eliashberg equations (7 atoms, 405 k-points, 15-point q-mesh, 7,680-point fine k- and q-mesh): 3.3 h on 60 vCPUs (AMD EPYC).", "Together these used 197 vCPU-hours."]}}